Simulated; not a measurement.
{"formula": "Sr3NiTc2O9", "space_group": "P-3m1", "property": "relaxed structure and formation energy", "method": {"name": "r²SCAN+U (U = 2.4 eV on Ni)", "program": "dft", "known_error": "On oxides and halides with a U in our tests, it missed measured formation enthalpies by 0.03 eV per atom and volumes by 1% on average. Its competing phases and elements may have used any of our builds. Put on one zero, their energies agreed within 0.13 meV per atom in nine of ten, but about one magnetic run in fifty ended in another state."}, "notes": ["A learned potential took the relaxation's first steps, and DFT finished it. No distortion of lower symmetry was looked for, except any that an order of spins or orbitals brings, so the crystal may be unstable against one.", "The hull is built from a list of measured and predicted phases of these elements, in the same method. Most of those were relaxed by a learned potential and then loosely by DFT, which in a few left the potential's cell as it was.", "The energies of the metals with a U, and of O₂, F₂ and Cl₂, each have a shift that is fitted to measured formation enthalpies.", "The density takes Tc's mass number as 98.", "A label such as Sr1 counts that element's sites, in the structure's order.", "The formation energy is relative to fcc Sr (ferromagnetic in r²SCAN, unlike the real metal; the moments lower that metal by about 8 meV per Sr atom), Ni's fitted energy, hcp Tc and O₂'s fitted energy.", "Our list of phases has no other structure of this formula, so none was compared.", "Technetium has no stable isotope, so this crystal is radioactive.", "r²SCAN+U can choose the wrong magnetic order, or give one to a crystal that really has none."], "caution": "Some of these results are doubtful; see the notes after them.", "values": {"formation_energy_eV_per_atom": -2.384, "energy_above_hull_meV_per_atom": 0, "band_gap_eV": 0.0, "states_at_fermi_level_per_eV_per_atom": 0.21, "unenhanced_sommerfeld_coefficient_mJ_per_K2_per_mol_of_atoms": 0.49, "density_g_per_cm3": 6.0, "volume_Å3_per_atom": 12.21, "magnetic_order": "antiferromagnetic", "kind_of_order_is_decided_in_this_method": false, "net_moment_μB_per_formula_unit": 0.0, "dimensions_of_bonding": 3, "is_polar": false, "nearest_neighbours_Å": {"Tc–O": 1.9, "Ni–O": 2.03, "Sr–O": 2.74}, "neighbours": {"Sr1": "12 O (6 at 2.77 and 6 at 2.78 Å) [SrO₁₂ cuboctahedron]", "Sr2": "12 O (3 at 2.74, 6 at 2.78 and 3 at 2.86 Å) [SrO₁₂ cuboctahedron]", "Ni": "6 O at 2.03 Å [NiO₆ octahedron]", "Tc": "6 O (3 at 1.90 and 3 at 1.98 Å) [TcO₆ octahedron]", "O1": "2 Tc at 1.98 Å (180° apart) and 4 Sr (2 at 2.78 and 2 at 2.86 Å)", "O2": "1 Tc at 1.90 Å, 1 Ni at 2.03 Å (Tc–O–Ni 179°) and 4 Sr (1 at 2.74, 1 at 2.77 and 2 at 2.78 Å)"}, "shortest_distances_of_other_pairs_Å": {"Sr–Tc": 3.32, "Sr–Ni": 3.38, "Sr–Sr": 3.84, "Ni–Tc": 3.93, "Tc–Tc": 3.95}, "lowest_mixture_of_other_formulas": [{"formula": "Sr2NiTcO6", "space_group": "Fm-3m", "share_of_atoms": 0.667, "formation_energy_eV_per_atom": -2.313, "structure_is_from": "Alexandria"}, {"formula": "SrTcO3", "space_group": "Imma", "share_of_atoms": 0.333, "formation_energy_eV_per_atom": -2.516, "structure_is_from": "the Materials Project"}], "energy_above_that_mixture_meV_per_atom": -3}, "structure": {"cell": {"a": 5.562, "c": 6.836}, "sites": [["Sr", "1a", 0, 0, 0], ["Sr", "2d", "1/3", "2/3", 0.3453], ["Ni", "1b", 0, 0, 0.5], ["Tc", "2d", "1/3", "2/3", 0.8315], ["O", "3e", 0.5, 0, 0], ["O", "6i", 0.1706, 0.8294, 0.6735]], "relaxed_in": "r²SCAN+U (U = 2.4 eV on Ni)", "before_relaxation": {"source": "a calculated one from the Alexandria database", "space_group": "P-3m1", "cell": {"a": 5.613, "c": 6.894}, "sites": [["Sr", "1a", 0, 0, 0], ["Sr", "2d", "1/3", "2/3", 0.3532], ["Ni", "1b", 0, 0, 0.5], ["Tc", "2d", "1/3", "2/3", 0.8378], ["O", "3e", 0.5, 0, 0], ["O", "6i", 0.1707, 0.8293, 0.6746]]}}, "notes_on_the_results": {"notes": ["The states at the Fermi level are averaged over about 0.1 eV. Its bands overlap so little that this average may be what gives it most of them, so they and the Sommerfeld coefficient are only rough.", "Through its 12 O, Sr1 shares faces with 6 Sr, 2 Ni and 6 Tc, and corners with 12 Sr. Through its 12 O, Sr2 shares faces with 6 Sr, 3 Ni and 5 Tc, and corners with 12 Sr. Through its 6 O, Ni shares faces with 8 Sr, and corners with 6 Tc. Through its 6 O, Tc shares faces with 8 Sr, and corners with 3 Ni and 3 Tc (Tc–O–Tc 180°).", "The magnetic order is undecided, since the states that were compared may fill their orbitals differently.", "In its magnetic order, a distortion strains the crystal by up to 1.8% and shifts atoms by up to 0.03 Å, which is averaged out in the structure that is given. Before that averaging, Tc has 6 O at 1.87 to 2.00 Å; Ni has 6 O (2 at 2.00 and 4 at 2.04 Å).", "Occupations of the d shells' natural orbitals, out of 1 for each spin, with U = 2.4 eV on Ni: Ni, majority 1.00 × 3, 0.99 × 2 and minority 0.99, 0.98 × 2, 0.14 × 2.", "The electrons with a U may settle in several states, and this is the lowest that a search found in this cell.", "Any gap is under 0.05 eV, as the valence and conduction bands touch or nearly do.", "The crystal comes out as a metal with its U, which suits insulators: a U favours moments, and an order of charges or orbitals that would open a gap can be missed."]}, "run_times": {"relaxation_and_ground_state": ["The learned potential PET-OMat, first guess at the structure, which DFT may not use (15 atoms): 7 s on 4 vCPUs (AMD EPYC).", "r²SCAN+U single point, 11 runs: from 13 s to 41 s (both of those: 15 atoms, 4×4×4 k-mesh, spin-polarised) on 4 vCPUs (Intel Xeon), summing to 4.6 min.", "r²SCAN+U single point, 22 runs (spin-polarised): from 7 s (15 atoms, 135 k-points, light settings) to 2.9 min (30 atoms, 252 k-points) on 16 vCPUs, summing to 15 min.", "r²SCAN+U search for the lowest filling of the orbitals, 5 runs (spin-polarised, light settings): from 40 s to 3.9 min (both of those: 30 atoms, 8 k-points) on 4 vCPUs (Intel Xeon), summing to 13 min.", "r²SCAN+U relaxation, 7 runs (spin-polarised): from 49 s (30 atoms, 144 k-points, 6 steps) to 5.8 min (30 atoms, 120 k-points, 17 steps) on 16 vCPUs (Intel Xeon), summing to 15 min.", "r²SCAN+U single point with band energies, 2 runs (30 atoms, 400 k-points, spin-polarised): 4.7 min (bands at 198 k-points) and 5.4 min (bands at 30 k-points) on 16 vCPUs (Intel Xeon).", "Together these used 12 vCPU-hours."]}}